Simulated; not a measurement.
{"formula": "AgCd2GaS4", "space_group": "Pmn2_1", "property": "relaxed structure and ground state", "method": {"name": "OFR2", "program": "VASP 6.6.1", "in_general": "The crystal is relaxed with density functional theory in VASP, a plane-wave PAW code, using OFR2, a meta-GGA functional that takes the density's Laplacian in place of the orbitals' kinetic energy, with spin. DFT starts from a learned potential's guess (PET-MAD or PET-OMat) where that lies near the starting structure, and from the starting structure too where the guess goes far. A few collinear magnetic orders are tried wherever a moment survives, and the relaxation keeps the starting symmetry unless such an order lowers it. All this is at 0 K, for perfectly ordered crystals, without zero-point energy, spin–orbit coupling, a Hubbard U or long-range dispersion forces. VASP gives the energies, forces and stresses, and our own optimiser moves the atoms and the cell, with the stress corrected for the finite cutoff. In our tests 14 of 17 magnets with up to four atoms gave a result, for 4 to 38 core-hours each, and most larger ones hadn't after three hours on 16 CPUs. Its stress missed its energy's slope by enough to move the volumes of elemental H, Mn and Fe by 4 to 5%, and its forces on Zr were noisy by up to 0.08 eV/Å. Two elements that it doesn't take here converged in it to energies that seem too low by over 0.1 eV per atom, and a compound could do the same.", "caveats": ["In our tests this functional took one or more elements, which it isn't run on, to energies that seem too low by over 0.1 eV per atom. A compound could do the same."]}, "structure": {"cell": {"a": 8.114, "b": 6.885, "c": 6.594}, "sites": [["Ag", "2a", 0, 0.1592, 0], ["Cd", "4b", 0.2471, 0.3241, 0.4953], ["Ga", "2a", 0, 0.823, 0.4999], ["S", "2a", 0, 0.1351, 0.6169], ["S", "2a", 0, 0.8218, 0.1539], ["S", "4b", 0.2346, 0.6748, 0.6122]], "relaxed_in": "OFR2", "starting_structure": "a measured one from the Crystallography Open Database", "before_relaxation": {"space_group": "Pmn2_1", "cell": {"a": 8.139, "b": 6.939, "c": 6.601}, "sites": [["Ag", "2a", 0, 0.161, 0], ["Cd", "4b", 0.2477, 0.3264, 0.4972], ["Ga", "2a", 0, 0.8257, 0.5002], ["S", "2a", 0, 0.1394, 0.6132], ["S", "2a", 0, 0.8222, 0.1461], ["S", "4b", 0.2357, 0.6725, 0.6132]]}}, "values": {"volume_Å3_per_atom": 23.02, "density_g_per_cm3": 4.78, "formation_energy_eV_per_atom": -0.632, "band_gap_eV": 1.2, "least_direct_gap_eV": 1.2, "magnetic_order": "none"}, "measured": ["Measured at an unlisted temperature: a = 8.139 Å, b = 6.939 Å and c = 6.601 Å (Pervukhina et al., Acta Crystallographica E, 2005; COD 2205826). The relaxed volume is 1.2% smaller. In the measured cell, the relaxed fractional coordinates put every atom within 0.05 Å of its measured place."], "notes_on_the_results": {"notes": ["Relaxed AgCd₂GaS₄: space group Pmn2_1, 16 atoms in the primitive cell, 23.02 Å³ per atom, 4.78 g/cm³", "Neighbours: Ag has 4 S (1 at 2.53, 1 at 2.54 and 2 at 2.55 Å) [AgS₄ tetrahedron, angles 107 to 115°]. Cd has 4 S at 2.51 to 2.54 Å [CdS₄ tetrahedron]. Ga has 4 S at 2.28 Å [GaS₄ tetrahedron]. S1 has 1 Ga at 2.28 Å, 2 Cd at 2.52 Å and 1 Ag at 2.53 Å. S2 has 1 Ga at 2.28 Å, 2 Cd at 2.51 Å and 1 Ag at 2.54 Å. S3 has 1 Ga at 2.28 Å, 2 Cd at 2.53 and 2.54 Å and 1 Ag at 2.55 Å. The shortest Ag–Cd distance is 3.91 Å and Cd–Ga 3.98 Å.", "Formation energy: −0.632 eV per atom, from fcc Ag (space group Fm-3m), hcp Cd (space group P6_3/mmc), α-Ga (space group Cmce) and orthorhombic S₈ (space group Fddd).", "Magnetism: no moments survive from a start with parallel spins.", "Band gap (OFR2): 1.20 eV, direct, at Γ."]}, "run_times": {"this_calculation": ["VASP, OFR2 single point (16 atoms, 3×3×3 k-mesh, spin-polarised, light settings): 4.7 min on 4 vCPUs (Intel Xeon).", "VASP, OFR2 single point (16 atoms, 72 k-points): 3.9 min on 16 vCPUs (AMD EPYC).", "The learned potential PET-OMat, finite-difference Hessian to precondition DFT's relaxation (16 atoms): 9 s on 4 vCPUs (AMD EPYC).", "VASP, OFR2 relaxation (16 atoms, 3×3×3 k-mesh, 3 steps): 4.3 min on 16 vCPUs (Intel Xeon).", "VASP, OFR2 single point with band energies (16 atoms, 36 k-points, bands at 70 k-points): 7.3 min on 16 vCPUs (AMD EPYC).", "Together these used 4.5 vCPU-hours."]}}